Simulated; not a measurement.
{"material": "amorphous Si₅₇B₄₃ oxide", "family": "silicate glasses and oxynitrides", "design": {"base": "Si", "second": "B", "second_percent": 43, "third": null, "third_percent": 0, "fourth": null, "fourth_percent": 0, "nitrogen": 0}, "nominal_atomic_percent": {"B": 15.44, "O": 64.09, "Si": 20.47}, "method": "One cell of this glass, which learned potentials quenched from the melt and DFT then relaxed. One cell's values scatter about the glass's. Springs kept the hot anions from pairing. So fast a quench leaves more disorder than a real glass has, and the composition may really crystallise or unmix. VASP then calculated the cells in r²SCAN+rVV10 at one k-point, without spin. A cell counts as relaxed if no force is over 0.15 eV/Å. A learned potential proposes how the ions follow a strain or a field, and directions in which it slides are pinned. That can leave one cell's modulus a fifth too high. The moduli are Voigt's averages, an upper bound. Neighbours are counted within 1.32 times the cation's usual distance to its three nearest anions, and their means are over the cations. The mean bond length averages each kind of bond's median. The formation energy is from the elements' crystals and molecules, whose runs had their own cutoff and k-meshes, with no correction. The electrons' responses are plain r²SCAN's. The spectrum is of independent electrons on a finer mesh, with the empty bands raised by HSE06's shift. Tauc's line is fitted where α is 30,000 to 200,000 per cm, and no gap is given where it ends well below the cells' lowest transitions. The index is at 633 nm, from ε∞ in a finite field, with that spectrum's dispersion.", "check_against_measurements": {"summary": "Against measurements on dense films and bulk glasses of oxides and oxynitrides, this method's mean error, and its root-mean-square error in a change, were: density 1% low and 5% (45 cases); Young's modulus 18% low and 21% (29 cases); index 1% high and 3% (34 cases); dielectric constant κ 3% low and 37% (76 cases); Tauc gap 13% low and 23% (31 cases, and 1 with no value). Over amorphous materials of all sorts, they were 1% high and 2% for 50 bond lengths, and 1% high and 13% for 53 coordination numbers. No formation energy or thermal conductivity was compared.", "properties": {"density": {"bar": "met", "least_change_taken_as_resolved": "12%"}, "Young's modulus": {"bar": "missed, with an error in a change of 21% (23% among films), against a bar of 11% and 64% for predicting no change", "least_change_taken_as_resolved": "26%"}, "refractive index": {"bar": "missed, with an error in a change of 4.1% among films, against a bar of 3.5% and 19% for predicting no change", "least_change_taken_as_resolved": "7%"}, "dielectric constant κ": {"bar": "missed, with an error in a change of 37% (45% among films), against a bar of 15% and 90% for predicting no change", "least_change_taken_as_resolved": "57%"}, "Tauc gap": {"bar": "missed, with an error in a change of 23%, against a bar of 9% and 39% for predicting no change", "least_change_taken_as_resolved": "26%"}, "mean bond length": {"bar": "missed, with an error in a change of 2.7% among films, against a bar of 2% and 22% for predicting no change", "least_change_taken_as_resolved": "4%"}, "mean coordination number": {"bar": "missed, with an error in a change of 13% (15% among films), against a bar of 10% and 69% for predicting no change", "least_change_taken_as_resolved": "17%"}}}, "atoms_in_the_cell": {"B": 16, "O": 66, "Si": 21}, "density_g_per_cm3": 2.06, "youngs_modulus_gpa": 45.417, "mean_coordination": 3.541, "mean_bond_length_angstrom": 1.53, "formation_energy_ev_per_atom": -2.781, "static_dielectric_constant": 3.585, "refractive_index": 1.459, "tauc_gap_ev": 8.145, "bulk_modulus_gpa": 31.264, "shear_modulus_gpa": 18.053, "electronic_dielectric_constant": 2.108, "hse06_gap_between_levels_at_gamma_ev": 7.403, "failures": [], "structure_from_the_learned_potential": {"cubic_cell_side_angstrom": 11.338, "positions_angstrom": {"B": [[5.005, 8.865, 4.322], [10.162, 5.723, 9.579], [4.517, 4.578, 6.839], [5.66, 10.275, 6.391], [10.437, 1.176, 3.141], [6.798, 5.791, 6.905], [2.492, 8.973, 3.718], [5.828, 7.185, 2.408], [9.528, 7.133, 4.144], [9.169, 0.053, 9.375], [2.406, 5.791, 4.569], [3.809, 7.401, 9.912], [2.146, 0.456, 4.773], [6.359, 4.1, 10.443], [1.057, 9.726, 5.59], [4.743, 2.408, 9.602]], "O": [[8.108, 1.148, 6.045], [3.714, 5.39, 7.568], [9.424, 10.316, 10.188], [1.123, 10.84, 1.261], [6.799, 10.518, 7.127], [0.315, 1.532, 2.657], [9.653, 6.569, 1.14], [7.514, 1.559, 3.528], [6.888, 10.151, 10.557], [10.757, 4.529, 9.915], [0.142, 9.335, 6.534], [5.379, 3.627, 9.608], [5.667, 8.129, 3.379], [6.938, 11.208, 1.642], [4.502, 10.914, 6.766], [10.664, 6.911, 10.102], [10.042, 1.764, 4.312], [2.393, 8.758, 2.373], [9.213, 8.166, 7.597], [3.932, 6.34, 10.75], [2.512, 1.739, 5.025], [6.414, 1.344, 10.923], [2.722, 1.713, 1.514], [10.135, 7.538, 5.282], [2.725, 1.413, 7.587], [10.394, 4.686, 6.159], [9.304, 5.785, 3.98], [1.131, 6.018, 7.284], [9.061, 10.0, 5.76], [3.542, 6.222, 4.476], [1.971, 4.92, 9.499], [6.8, 6.702, 7.939], [8.553, 8.926, 0.871], [1.363, 3.48, 6.664], [9.086, 5.779, 8.768], [4.59, 8.517, 10.051], [5.817, 4.912, 6.585], [6.09, 5.013, 0.064], [8.289, 3.553, 5.021], [9.137, 8.043, 3.229], [7.963, 5.81, 6.185], [7.084, 6.974, 1.887], [9.575, 0.317, 2.482], [3.683, 9.141, 4.352], [0.793, 5.715, 0.497], [3.698, 2.182, 10.467], [1.596, 10.985, 5.723], [4.618, 10.763, 0.222], [5.781, 9.425, 5.324], [1.36, 8.923, 4.52], [4.03, 3.401, 6.329], [2.281, 0.015, 3.483], [8.894, 1.293, 9.879], [2.452, 9.267, 11.116], [9.192, 11.209, 8.038], [2.85, 7.355, 8.922], [8.009, 7.96, 9.85], [0.271, 8.329, 0.851], [1.205, 5.301, 4.749], [1.382, 3.213, 11.297], [5.039, 1.494, 8.625], [4.806, 6.424, 1.899], [3.703, 4.178, 0.908], [3.434, 10.76, 9.171], [7.629, 3.582, 10.358], [8.378, 2.051, 1.055]], "Si": [[8.484, 1.997, 4.748], [11.036, 6.912, 0.36], [8.256, 9.303, 10.681], [8.284, 7.176, 8.478], [0.638, 4.86, 6.25], [2.397, 5.923, 8.315], [3.943, 0.442, 8.035], [1.543, 9.288, 1.101], [6.171, 11.194, 0.204], [0.884, 4.591, 10.644], [3.791, 9.871, 10.46], [2.655, 2.532, 6.428], [9.978, 8.769, 6.31], [8.274, 11.042, 6.728], [8.563, 7.598, 1.781], [4.624, 5.49, 0.591], [1.627, 0.728, 2.175], [2.912, 2.852, 0.379], [8.079, 0.901, 2.169], [9.013, 4.935, 5.338], [7.89, 2.08, 10.856]]}}, "structure_relaxed_by_dft": {"cubic_cell_side_angstrom": 11.359, "positions_angstrom": {"B": [[5.028, 8.856, 4.341], [10.186, 5.734, 9.585], [4.519, 4.599, 6.859], [5.668, 10.289, 6.408], [10.457, 1.184, 3.145], [6.808, 5.803, 6.92], [2.501, 8.98, 3.727], [5.853, 7.165, 2.435], [9.547, 7.142, 4.153], [9.188, 0.054, 9.395], [2.388, 5.826, 4.584], [3.807, 7.414, 9.952], [2.148, 0.459, 4.787], [6.365, 4.113, 10.44], [1.059, 9.74, 5.612], [4.752, 2.41, 9.611]], "O": [[8.106, 1.129, 6.043], [3.718, 5.437, 7.566], [9.445, 10.33, 10.204], [1.124, 10.861, 1.273], [6.805, 10.528, 7.151], [0.328, 1.531, 2.681], [9.679, 6.59, 1.122], [7.537, 1.577, 3.523], [6.914, 10.182, 10.565], [10.791, 4.54, 9.911], [0.136, 9.347, 6.552], [5.378, 3.636, 9.613], [5.698, 8.07, 3.444], [6.961, 11.249, 1.623], [4.512, 10.938, 6.776], [10.692, 6.925, 10.104], [10.051, 1.759, 4.322], [2.367, 8.772, 2.382], [9.223, 8.181, 7.612], [3.921, 6.36, 10.8], [2.512, 1.745, 5.048], [6.426, 1.359, 10.922], [2.724, 1.711, 1.511], [10.146, 7.557, 5.294], [2.727, 1.412, 7.609], [10.408, 4.71, 6.185], [9.319, 5.789, 3.998], [1.129, 6.032, 7.309], [9.072, 10.013, 5.776], [3.517, 6.273, 4.483], [1.991, 4.917, 9.503], [6.815, 6.712, 7.957], [8.565, 8.945, 0.871], [1.353, 3.487, 6.679], [9.101, 5.793, 8.782], [4.602, 8.527, 10.082], [5.822, 4.924, 6.602], [6.094, 5.029, 0.04], [8.316, 3.551, 5.056], [9.169, 8.046, 3.222], [7.972, 5.822, 6.196], [7.107, 6.989, 1.888], [9.594, 0.34, 2.464], [3.709, 9.153, 4.326], [0.798, 5.728, 0.472], [3.715, 2.178, 10.487], [1.582, 11.01, 5.735], [4.643, 10.785, 0.212], [5.79, 9.433, 5.346], [1.387, 8.928, 4.556], [4.015, 3.415, 6.377], [2.291, 0.019, 3.496], [8.918, 1.293, 9.91], [2.472, 9.3, 11.149], [9.189, 11.231, 8.055], [2.84, 7.371, 8.964], [8.027, 7.974, 9.874], [0.279, 8.347, 0.824], [1.198, 5.318, 4.776], [1.394, 3.218, 11.303], [5.047, 1.491, 8.635], [4.831, 6.407, 1.918], [3.716, 4.173, 0.904], [3.46, 10.772, 9.186], [7.636, 3.592, 10.351], [8.382, 2.079, 1.046]], "Si": [[8.495, 1.996, 4.761], [11.062, 6.93, 0.34], [8.277, 9.323, 10.699], [8.298, 7.193, 8.498], [0.631, 4.873, 6.276], [2.404, 5.944, 8.333], [3.95, 0.438, 8.047], [1.543, 9.31, 1.099], [6.193, 11.23, 0.185], [0.898, 4.596, 10.647], [3.81, 9.888, 10.48], [2.648, 2.535, 6.454], [9.993, 8.784, 6.327], [8.28, 11.053, 6.745], [8.586, 7.611, 1.773], [4.633, 5.493, 0.596], [1.636, 0.729, 2.185], [2.922, 2.848, 0.373], [8.098, 0.923, 2.158], [9.025, 4.945, 5.36], [7.906, 2.096, 10.861]]}}, "run_times": ["melt and quench on the learned potential PET-MAD-S 1.6, 4 runs (103 atoms): 3,128 to 8,775 s each on 4 vCPUs (AMD EPYC, Intel Xeon).", "r²SCAN+rVV10 relaxation in VASP, 6 runs (103 atoms): 243 to 1,478 s each on 16 vCPUs (AMD EPYC, Intel Xeon).", "r²SCAN response to a field in VASP, 4 runs (103 atoms): 1,068 to 1,811 s each on 16 vCPUs (AMD EPYC).", "r²SCAN response to a field in VASP (again, by damped steps, as the Born charges had missed their sum rule), 4 runs (103 atoms): 1,287 to 3,135 s each on 16 vCPUs (AMD EPYC, Intel Xeon).", "r²SCAN+rVV10 force constants in VASP, 4 runs (103 atoms): 447 to 505 s each on 16 vCPUs (AMD EPYC, Intel Xeon).", "r²SCAN+rVV10 elastic constants in VASP, 6 runs (103 atoms): 625 to 2,068 s each on 16 vCPUs (AMD EPYC).", "HSE06 levels in VASP, 4 runs (103 atoms): 98 to 170 s each on 16 vCPUs (AMD EPYC, Intel Xeon).", "r²SCAN optical spectrum in VASP, 4 runs (103 atoms): 401 to 750 s each on 16 vCPUs (AMD EPYC, Intel Xeon).", "melt and quench on the learned potential PET-MAD-S 1.6 (with VASP's single points, to correct its pressure), 2 runs (103 atoms): 4,504 to 7,052 s each on 4 vCPUs (AMD EPYC)."]}